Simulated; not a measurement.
{"formula": "Ag2P3", "space_group": "C2/m", "property": "point defect", "of": {"defect": "As on P's site", "site": ["P", "4i", 0.32, 0, 0.0256]}, "method": {"name": "r²SCAN supercell at one k-point, searched from several starting structures in PBEsol, corrected for its size, and set against HSE06's band edges", "program": "VASP 6.6.1, with our DFT code for the band edges and the permittivity, and pydefect 0.10.1 for the correction", "known_error": "This sort of defect wasn't checked systematically, but donors' levels deeper than 0.1 eV were 0.4 eV from measured ones on average, and anion vacancies' 0.6 eV; formation energies were 0.5 eV off for Schottky and Frenkel pairs, nearly all in halides, and a like calculation of neutral oxygen vacancies was 0.8 eV off."}, "notes": ["An electron that might trap itself beside it wasn't sought. Only the nearest neighbours are listed, so longer bonds may be left out."], "structure": {"cell": {"a": 5.984, "b": 14.839, "c": 4.681, "beta": 109.64}, "sites": [["Ag", "4e", 0.25, 0.25, 0], ["Ag", "4h", 0, 0.1007, 0.5], ["P", "4i", 0.32, 0, 0.0256], ["P", "8j", 0.1698, 0.3814, 0.6846]], "relaxed_in": "r²SCAN", "starting_structure": "a calculated one, made by putting other elements into a structure from the Materials Project or the Crystallography Open Database and relaxing it with the learned potential PET-OMat"}, "values": {"host_band_gap_eV": 1.02, "stable_charges": [0], "transition_levels": [], "formation_energy_with_fermi_level_at_valence_band_top_eV": {"0": 0.1}, "formation_energy_with_fermi_level_in_mid_gap_eV": 0.1, "growth_for_these_energies": {"favours_the_defect": "most", "chemical_potentials_from_elements_at_0_K_eV": {"As": 0.0, "P": -0.08}, "in_equilibrium_with": ["the phases into which the crystal would decompose, in its place", "elemental Ag", "elemental As", "solid Ag₃P₁₁ from the Materials Project"]}}, "ground_state": {"method": "r²SCAN", "program": "our DFT code", "energy_above_hull_meV_per_atom": 14, "magnetic_order": "none"}, "notes_on_the_results": {"notes": ["Charges from +2 to −2 were calculated, in a supercell of 50 atoms whose images lie 9.8 Å apart. There, at one mean-value k-point, away from Γ, VASP relaxed 16 defect structures with PBEsol, and then, with r²SCAN, the best at each charge that the defect held. A relaxation stops, often at its first step in the second functional, once it is predicted to gain under 4 meV more in the first or 8 meV in the second, and that gain is counted. One that runs out of steps may have up to 50 meV left. The size correction (after Kumagai and Oba) uses a static permittivity of 13.4 to 17.9 by axis. Of two sites it is on the one that is lowest at a charge of 0, by 0.14 eV in PBEsol. Its other charges were started only there, and on another site its levels may differ.", "Aligned by the mean electrostatic potential, HSE06's valence-band top lies 0.35 eV below r²SCAN's, and its conduction-band bottom 0.06 eV above r²SCAN's, whose gap is 0.61 eV with the supercell's settings. Unless it is said below, a deep level stays put while those edges move, so its depth changes by that edge's shift.", "The defect is neutral at every Fermi level, with no level in the gap.", "At a charge of 0, it has 3 P at 2.33 to 2.36 Å, where P had 3 P at 2.21 to 2.25 Å.", "These energies put the crystal 14 meV per atom above its competing phases of other formulas, which is within the functional's error, so it is taken as level with them, which narrows the chemical potentials' range or fixes them.", "The remaining notes are on the crystal's structure and ground state.", "At its size, the gap in r²SCAN is typically 20 to 40% too narrow, by our tests, and can be under half the real one."]}, "run_times": {"this_property": ["Our DFT code, r²SCAN single point (10 atoms, 48 k-points): 8 s on 4 vCPUs (Intel Xeon Platinum 8488C).", "Our DFT code, HSE06 single point with band energies (10 atoms, 81 k-points, bands at 8 k-points): 2.7 min on 16 vCPUs (Intel Xeon).", "Our DFT code, r²SCAN single point with band energies (10 atoms, 108 k-points, bands at 4 k-points): 3 s on one H100 GPU.", "Our DFT code, r²SCAN DFPT Γ-point phonons, permittivity and Born charges with their ground state (10 atoms, 135 k-points, further k-points of its own for the field's response): 67 s on 16 vCPUs (AMD EPYC).", "pydefect, finite-size charge corrections, 12 runs: 2 to 3 s each on 4 vCPUs (AMD EPYC), summing to 30 s.", "Its runs, timed or not, include those on the perfect crystal, and any on an element, but not those behind its hull of competing phases."]}}